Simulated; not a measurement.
{"formula": "C15H10ClFO2S", "space_group": "P-1", "property": "refractive index and optical absorption", "method": {"name": "r²SCAN+rVV10 by independent particles, moved to HSE06's gap, without excitons, local fields, phonons or spin–orbit coupling", "program": "dft", "known_error": "In our tests on three crystals of molecules or rare-gas atoms the refractive index was 6 to 9% too high, partly because their relaxed cells are denser than the measured ones."}, "notes": ["Local fields, which are strong in a molecule or a molecular ion, would lower the index most along its bonds, and can halve the birefringence, though they hardly changed a carbonate's.", "The onsets rest on HSE06's gap, which is too narrow in such crystals, and leave out excitons, which lower a real edge and so take back much of that error, or reverse it. In our two tests, that gap lay 0.3 and 0.4 eV above the measured edge of absorption.", "Coordinates of k are in the reciprocal axes of the conventional cell.", "The remaining notes are on the crystal's structure and ground state.", "In a crystal of molecules, the gap in r²SCAN+rVV10 was typically 35 to 45% narrower than by G₀W₀ in our tests."], "structure": {"cell": {"a": 7.299, "b": 8.768, "c": 11.58, "alpha": 73.27, "beta": 68.07, "gamma": 67.44}, "sites": [["C", "2i", 0.1052, 0.3129, 0.2036], ["C", "2i", 0.116, 0.2506, 0.326], ["C", "2i", 0.127, 0.6677, 0.3168], ["C", "2i", 0.2007, 0.205, 0.1161], ["C", "2i", 0.2102, 0.0873, 0.5891], ["C", "2i", 0.2297, 0.0842, 0.3604], ["C", "2i", 0.2479, 0.0178, 0.4866], ["C", "2i", 0.2493, 0.9355, 0.8138], ["C", "2i", 0.256, 0.9507, 0.6889], ["C", "2i", 0.3091, 0.0378, 0.1486], ["C", "2i", 0.315, 0.7744, 0.8764], ["C", "2i", 0.3232, 0.8056, 0.637], ["C", "2i", 0.3277, 0.979, 0.2692], ["C", "2i", 0.3826, 0.6302, 0.8246], ["C", "2i", 0.3858, 0.6447, 0.7012], ["H", "2i", 0.0173, 0.442, 0.1783], ["H", "2i", 0.0304, 0.3325, 0.3959], ["H", "2i", 0.1365, 0.7566, 0.2285], ["H", "2i", 0.194, 0.5392, 0.2992], ["H", "2i", 0.2038, 0.6876, 0.3734], ["H", "2i", 0.2006, 0.0425, 0.8591], ["H", "2i", 0.3805, 0.9548, 0.0797], ["H", "2i", 0.424, 0.8522, 0.2925], ["H", "2i", 0.4285, 0.5089, 0.8821], ["H", "2i", 0.4283, 0.5357, 0.6591], ["O", "2i", 0.2429, 0.3185, 0.6793], ["O", "2i", 0.3147, 0.8464, 0.5156], ["S", "2i", 0.1423, 0.3027, 0.5938], ["Cl", "2i", 0.1858, 0.2778, 0.9628], ["F", "2i", 0.3143, 0.7538, 0.9973]], "relaxed_in": "r²SCAN+rVV10", "starting_structure": "a measured one from the Crystallography Open Database"}, "values": {"refractive_index_at_long_wavelengths": 1.9, "electronic_permittivity": 3.61, "refractive_index_at_589_nm": 2.0, "refractive_index_at_589_nm_by_polarisation": {"at 19° from a": 1.6, "at 25° from b": 1.96, "at 19° from c": 2.37}, "birefringence_at_long_wavelengths": 0.596, "birefringence_at_589_nm": 0.765, "abbe_number": 10, "onset_of_direct_absorption_at_1_per_μm_eV": 3.55, "onset_above_band_gap_eV": 0.19, "onset_of_direct_absorption_at_10_per_μm_eV": 3.61, "direct_absorption_at_589_nm_per_μm": 0, "efficiency_of_an_ideal_solar_cell_0.5_μm_thick_by_direct_absorption_percent": 1.3}, "ground_state": {"method": "r²SCAN+rVV10", "program": "dft", "energy_above_hull_meV_per_atom": 272, "magnetic_order": "none"}, "notes_on_the_results": {"notes": ["Every transition is moved up by 0.65 eV, which makes the least direct gap 3.36 eV, as in HSE06. That is also its band gap.", "The transition across r²SCAN+rVV10's least direct gap, at the zone-boundary point k = (0.5, 0.5, 0), is forbidden or nearly so: its Kane energy 2|p|²/m is under 0.01 eV. The first transition at that point whose mean Kane energy is 1 eV or more lies 0.25 eV higher.", "Some polarisation reaches 1 per μm at 3.48 eV, and at 3.90 eV all of them do, a spread of 0.42 eV. The first polarisation lies at 20° from c and the last at 8° from a, 55° apart.", "Up to 10 eV, the mean ε₂, smoothed by 0.1 eV, has peaks of 10 at 3.7 eV, 2.0 at 5.3 eV, 3.9 at 6.0 eV and 1.6 at 7.1 eV."]}, "run_times": {"this_property": ["HSE06 single point with band energies (60 atoms, 18 k-points, bands at 6 k-points): 51 s on 32 vCPUs (Intel Xeon).", "r²SCAN+rVV10 single point with independent-particle optics (60 atoms, 32 k-points, 251 bands, k·p interpolation between the k-points): 31 s on 16 vCPUs (AMD EPYC).", "r²SCAN+rVV10 single point with independent-particle optics (60 atoms, 32 k-points, 1 k-point for the optics, 85 empty bands): 38 s on 16 vCPUs (Intel Xeon).", "Together these used 46 vCPU-minutes."]}}